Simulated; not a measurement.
{"formula": "CaBe2P2", "space_group": "P-3m1", "property": "lattice thermal conductivity", "of": {"temperature_K": 300}, "method": {"name": "the phonons' Boltzmann equation with three-phonon, four-phonon and isotope scattering, and wave-like tunnelling between branches, on forces from r²SCAN", "program": "The DFT code, phono3py 4.13 and FourPhonon 1.3, with our own scripts for the force constants", "known_error": "In our test of r²SCAN near 300 K on 44 crystals that are bonded in three dimensions, it lay typically 13% above single crystals' measured values and 50% above polycrystals', and one in ten was off by a factor of 2."}, "notes": ["The conductivity is a mean over directions, for the perfect lattice as it is at 0 K, whether or not that survives to this temperature.", "The force constants were fitted to the forces in 114 randomly displaced supercells, with Born charges found by perturbation theory with r²SCAN.", "The strongest bonds set the cubic forces' share, which says little of a loosely held atom.", "The carriers' medians are weighted by the heat that each mode carries, and that of the free path needn't be the product of the other two. These medians follow whichever modes still carry the heat, so more scattering can raise them.", "Branches are counted from the lowest at each wavevector.", "The phonons' mesh has 2,601 wavevectors, and a listed mode's share of the heat is that of all its equivalent wavevectors together. The modes nearest Γ also stand for the longer waves that the mesh misses, so their shares, and those of the lowest frequencies, depend on the mesh.", "Tunnelling between branches is in the conductivity, and is left out of the shares of the heat and of the medians.", "The grains' walls are taken to scatter every phonon. The values by axis within one grain include tunnelling.", "The crystal is taken as perfectly ordered, and any mixing of its elements on one kind of site, as in a solid solution, would usually lower the conductivity, and greatly if their masses differ widely.", "Wavevectors q are in the reciprocal axes of the conventional cell."], "values": {"conductivity_W_per_m_K": 23, "conductivity_by_axis_W_per_m_K": {"a": 26, "b": 26, "c": 17}, "isotopically_pure_conductivity_W_per_m_K": 24, "conductivity_in_100_nm_grains_W_per_m_K": 16, "conductivity_by_axis_within_one_100_nm_grain_W_per_m_K": {"a": 18, "b": 18, "c": 11}, "frequency_below_which_heat_is_carried_in_100_nm_grains_cm-1": {"50%": 171, "90%": 276}, "percent_of_heat_by_the_lowest_three_branches_in_100_nm_grains": 55, "lattice_thermal_diffusivity_mm2_per_s": 11, "isochoric_heat_capacity_MJ_per_m3_K": 2.1, "heat_carriers": {"median_free_path_nm": 31, "median_speed_km_per_s": 3.8, "median_lifetime_ps": 8.3, "percent_of_heat_capacity_that_carries_half_the_heat": 4.9}, "frequency_below_which_heat_is_carried_cm-1": {"50%": 145, "90%": 263}, "percent_of_heat_by_frequency_cm-1": {"0 to 50": 11, "50 to 100": 19, "100 to 150": 22, "150 to 200": 18, "200 to 250": 16, "250 to 300": 9, "over 300": 4}, "percent_of_heat_by_branch": {"1": 23, "2": 20, "3": 22, "4": 10, "5": 9, "6": 4, "7 to 15": 12}, "modes_that_carry_the_most_heat": [{"branch": 3, "at": "q = (1/17, 0, 0)", "equivalent_wavevectors": 6, "frequency_cm-1": 52, "speed_km_per_s": 8.6, "lifetime_ps": 36, "percent_of_heat": 2.6}, {"branch": 2, "at": "q = (1/17, 0, 0)", "equivalent_wavevectors": 6, "frequency_cm-1": 33, "speed_km_per_s": 5.4, "lifetime_ps": 61, "percent_of_heat": 1.8}, {"branch": 3, "at": "q = (0, 1/17, 1/9)", "equivalent_wavevectors": 6, "frequency_cm-1": 64, "speed_km_per_s": 7.6, "lifetime_ps": 36, "percent_of_heat": 1.8}, {"branch": 3, "at": "q = (0, 0, 1/9)", "equivalent_wavevectors": 2, "frequency_cm-1": 47, "speed_km_per_s": 8.4, "lifetime_ps": 70, "percent_of_heat": 1.6}, {"branch": 1, "at": "q = (1/17, 0, 1/9)", "equivalent_wavevectors": 6, "frequency_cm-1": 37, "speed_km_per_s": 4.4, "lifetime_ps": 97, "percent_of_heat": 1.6}, {"branch": 1, "at": "q = (1/17, 0, 0)", "equivalent_wavevectors": 6, "frequency_cm-1": 29, "speed_km_per_s": 4.9, "lifetime_ps": 65, "percent_of_heat": 1.5}, {"branch": 2, "at": "q = (1/17, 0, 1/9)", "equivalent_wavevectors": 6, "frequency_cm-1": 42, "speed_km_per_s": 5.2, "lifetime_ps": 64, "percent_of_heat": 1.5}, {"branch": 1, "at": "q = (0, 1/17, 1/9)", "equivalent_wavevectors": 6, "frequency_cm-1": 43, "speed_km_per_s": 5.3, "lifetime_ps": 55, "percent_of_heat": 1.3}], "heat_capacity_weighted_anharmonic_linewidth_percent_of_frequency": 0.68, "cubic_forces_at_classical_thermal_displacements_percent_of_harmonic": 19, "four_phonon_percent_of_heat_carrying_phonons_scattering": 6, "tunnelling_percent_of_conductivity": 1}, "structure": {"cell": {"a": 3.742, "c": 6.604}, "sites": [["Ca", "1a", 0, 0, 0], ["Be", "2d", "1/3", "2/3", 0.3777], ["P", "2d", "1/3", "2/3", 0.7158]], "relaxed_in": "r²SCAN", "starting_structure": "a calculated one from the Materials Project"}, "ground_state": {"method": "r²SCAN", "program": "dft", "energy_above_hull_meV_per_atom": 0, "magnetic_order": "none"}, "notes_on_the_results": {"notes": ["The conductivity would be 8% higher without four-phonon scattering, and 4% lower in the relaxation-time approximation.", "Our own correction for the longest sound waves, which phono3py's mesh samples poorly, gives 7% of the conductivity.", "By the fitted force constants, the lowest optical mode at Γ is 154 cm⁻¹, moving the atoms mostly perpendicular to c, with 78% of its kinetic energy on P and 22% on Be; and the lowest mode of the waves that double the cell, at A, is 88 cm⁻¹, moving the atoms mostly perpendicular to c, with 48% of its kinetic energy on P, 42% on Ca and 11% on Be. A mode can be low because its atoms are heavy, so these shares needn't show which atom is held most loosely.", "A separate calculation of its harmonic spectrum, by frozen waves, found no imaginary mode at its own wavevectors.", "The remaining notes are on the crystal's structure and ground state.", "At its size, the gap in r²SCAN is typically 20 to 40% too narrow, by our tests, and can be under half the real one."]}, "run_times": {"this_property": ["Drawing of randomly displaced supercells: 1 s on 4 vCPUs (AMD EPYC).", "r²SCAN single point, 112 runs: from 7 s (20 atoms, 20 k-points) to 16 s (30 atoms, 18 k-points) on 4 vCPUs (AMD EPYC), summing to 21 min.", "r²SCAN single point, 6 runs: from 7 s (25 atoms, 30 k-points) to 10 s (30 atoms, 36 k-points) on 16 vCPUs (AMD EPYC), summing to 49 s.", "r²SCAN DFPT permittivity and Born charges with their ground state (5 atoms, 196 k-points, 600-point k-mesh for the density and further k-points of its own for the field's response): 32 s on 4 vCPUs (AMD EPYC).", "phono3py and FourPhonon, phonon Boltzmann transport with three-phonon scattering and randomly sampled four-phonon processes, after a fit of force constants to given forces (5 atoms, 2,601 three-phonon q-points): 3.1 min on 16 vCPUs (AMD EPYC).", "Together these used 2.5 vCPU-hours."]}}